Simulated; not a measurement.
{"formula": "HfO2", "space_group": "Pbca", "property": "lattice thermal conductivity", "of": {"temperature_K": 300}, "method": {"name": "the phonons' Boltzmann equation with three-phonon, four-phonon and isotope scattering, and wave-like tunnelling between branches, on forces from r²SCAN", "program": "The DFT code, phono3py 4.13 and FourPhonon 1.3, with our own scripts for the force constants", "known_error": "In our test of r²SCAN near 300 K on 44 crystals that are bonded in three dimensions, it lay typically 13% above single crystals' measured values and 50% above polycrystals', and one in ten was off by a factor of 2."}, "notes": ["The conductivity is a mean over directions, for the perfect lattice as it is at 0 K, whether or not that survives to this temperature.", "The force constants were fitted to the forces in 58 randomly displaced supercells, with Born charges found by perturbation theory with r²SCAN.", "The strongest bonds set the cubic forces' share, which says little of a loosely held atom.", "The carriers' medians are weighted by the heat that each mode carries, and that of the free path needn't be the product of the other two. These medians follow whichever modes still carry the heat, so more scattering can raise them.", "Branches are counted from the lowest at each wavevector.", "The phonons' mesh has 245 wavevectors, and a listed mode's share of the heat is that of all its equivalent wavevectors together. The modes nearest Γ also stand for the longer waves that the mesh misses, so their shares, and those of the lowest frequencies, depend on the mesh.", "Tunnelling between branches is in the conductivity, and is left out of the shares of the heat and of the medians.", "The grains' walls are taken to scatter every phonon. The values by axis within one grain have the bulk crystal's tunnelling.", "Wavevectors q are in the reciprocal axes of the conventional cell.", "The values leave out spin–orbit coupling.", "The remaining notes are on the crystal's structure and ground state.", "A crystal with this formula and space group has been made, but this one began from another, predicted structure, and needn't have the same arrangement of atoms.", "The gap in r²SCAN is typically 20 to 30% too narrow, by our tests."], "values": {"conductivity_W_per_m_K": 11, "conductivity_by_axis_W_per_m_K": {"a": 12, "b": 11, "c": 9.8}, "isotopically_pure_conductivity_W_per_m_K": 11, "conductivity_in_100_nm_grains_W_per_m_K": 7.2, "conductivity_by_axis_within_one_100_nm_grain_W_per_m_K": {"a": 8.0, "b": 7.7, "c": 5.9}, "frequency_below_which_heat_is_carried_in_100_nm_grains_cm-1": {"50%": 97, "90%": 363}, "percent_of_heat_by_the_lowest_three_branches_in_100_nm_grains": 44, "lattice_thermal_diffusivity_mm2_per_s": 4.0, "isochoric_heat_capacity_MJ_per_m3_K": 2.72, "heat_carriers": {"median_free_path_nm": 41, "median_speed_km_per_s": 2.9, "median_lifetime_ps": 13, "percent_of_heat_capacity_that_carries_half_the_heat": 1.6}, "frequency_below_which_heat_is_carried_cm-1": {"50%": 76, "90%": 254}, "percent_of_heat_by_frequency_cm-1": {"0 to 50": 28, "50 to 100": 37, "100 to 150": 13, "150 to 200": 10, "200 to 250": 2, "250 to 300": 1, "300 to 350": 2, "350 to 400": 2, "400 to 450": 2, "over 450": 3}, "percent_of_heat_by_branch": {"1": 23, "2": 21, "3": 14, "4": 5, "5": 4, "6": 1, "7 to 72": 31}, "modes_that_carry_the_most_heat": [{"branch": 1, "at": "q = (0, 1/7, 1/5)", "equivalent_wavevectors": 4, "frequency_cm-1": 38, "speed_km_per_s": 3.4, "lifetime_ps": 78, "percent_of_heat": 3.4}, {"branch": 3, "at": "q = (0, 0, 1/5)", "equivalent_wavevectors": 2, "frequency_cm-1": 41, "speed_km_per_s": 5.9, "lifetime_ps": 55, "percent_of_heat": 3.0}, {"branch": 2, "at": "q = (1/7, 1/7, 1/5)", "equivalent_wavevectors": 8, "frequency_cm-1": 49, "speed_km_per_s": 3.1, "lifetime_ps": 34, "percent_of_heat": 2.3}, {"branch": 3, "at": "q = (1/7, 0, 0)", "equivalent_wavevectors": 2, "frequency_cm-1": 58, "speed_km_per_s": 6.1, "lifetime_ps": 23, "percent_of_heat": 2.2}, {"branch": 2, "at": "q = (1/7, 0, 1/5)", "equivalent_wavevectors": 4, "frequency_cm-1": 37, "speed_km_per_s": 3.1, "lifetime_ps": 54, "percent_of_heat": 2.0}, {"branch": 2, "at": "q = (0, 0, 1/5)", "equivalent_wavevectors": 2, "frequency_cm-1": 24, "speed_km_per_s": 3.6, "lifetime_ps": 84, "percent_of_heat": 1.7}, {"branch": 2, "at": "q = (1/7, 0, 0)", "equivalent_wavevectors": 2, "frequency_cm-1": 34, "speed_km_per_s": 3.6, "lifetime_ps": 49, "percent_of_heat": 1.6}, {"branch": 1, "at": "q = (0, 0, 1/5)", "equivalent_wavevectors": 2, "frequency_cm-1": 19, "speed_km_per_s": 2.9, "lifetime_ps": 120, "percent_of_heat": 1.6}], "heat_capacity_weighted_anharmonic_linewidth_percent_of_frequency": 1.5, "cubic_forces_at_classical_thermal_displacements_percent_of_harmonic": 12, "four_phonon_percent_of_heat_carrying_phonons_scattering": 3, "tunnelling_percent_of_conductivity": 5}, "measured": ["Measured on HfO2 (phase not stated): thermal conductivity 1.14 W/(m K) (298 to 698 K).", "Measured on HfO2 (phase not stated): thermal conductivity 1.67 W/(m K) (311 K).", "Measured on HfO2 (phase not stated): thermal conductivity 1.73 W/(m K) (ceramic, density 9.0 g/cm3).", "Measured on HfO2 (monoclinic, P21/c): thermal conductivity 1.67 W/(m K) (311 K).", "Measured on HfO2 (phase not stated): thermal conductivity 1.7 W/(m K) (typical insulator ceramic)."], "structure": {"cell": {"a": 5.162, "b": 5.293, "c": 10.143}, "sites": [["Hf", "8c", 0.041, 0.1575, 0.138], ["O", "8c", 0.1716, 0.6642, 0.5329], ["O", "8c", 0.2471, 0.5878, 0.7761]], "relaxed_in": "r²SCAN", "starting_structure": "a calculated one from the Materials Project"}, "ground_state": {"method": "r²SCAN", "program": "dft", "energy_above_hull_meV_per_atom": 10, "magnetic_order": "none"}, "notes_on_the_results": {"notes": ["The conductivity would be 3% higher without four-phonon scattering, and 1% lower in the relaxation-time approximation.", "Our own correction for the longest sound waves, which phono3py's mesh samples poorly, gives 12% of the conductivity.", "Tunnelling isn't calculated again for the mean values without four-phonon scattering, with one isotope of each element and in grains, but is held at 0.49 W/(m K).", "By the fitted force constants, the lowest optical mode at Γ is 81 cm⁻¹, moving the atoms mostly along b, with 88% of its kinetic energy on Hf and 12% on O; and the lowest mode of the waves that double the cell, at q = (0, 0, 1/2), is 46 cm⁻¹, moving the atoms mostly along b, with 85% of its kinetic energy on Hf and 15% on O.", "A separate calculation of its harmonic spectrum, by frozen waves, found no imaginary mode at its own wavevectors.", "The remaining notes are on the crystal's structure and ground state.", "The crystal lies 10 meV per atom above another structure of this formula, a measured one (COD 1528988) in space group P2_1/c."]}, "run_times": {"this_property": ["Drawing of randomly displaced supercells: 1 s on 4 vCPUs (AMD EPYC).", "r²SCAN single point, 62 runs: from 16 s (72 atoms, 2×2×2 k-mesh) to 69 s (120 atoms, 4 k-points) on 16 vCPUs, summing to 34 min.", "r²SCAN DFPT permittivity and Born charges with their ground state (24 atoms, 36 k-points, further k-points of its own for the field's response): 36 s on 16 vCPUs (AMD EPYC).", "phono3py and FourPhonon, phonon Boltzmann transport with three-phonon scattering and randomly sampled four-phonon processes, after a fit of force constants to given forces (24 atoms, 245 three-phonon q-points): 9.5 min on 16 vCPUs (Intel Xeon).", "Together these used 12 vCPU-hours."]}}